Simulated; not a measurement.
{"formula": "V3Mn2Al", "space_group": "P4mm", "property": "plasma frequency and Fermi velocity", "method": {"name": "r²SCAN", "program": "The DFT code and BoltzTraP2 26.3.1", "known_error": "In our tests on 28 metals, its plasma frequencies missed the measured ones by 13% in the median and were mostly too high, most of all in the magnets Fe and FeSn, at 1.7 and 2.6 times the measured."}, "notes": ["BoltzTraP2 interpolated the bands from 234 irreducible k-points. The sums over the Fermi surface are at 300 K, without spin–orbit coupling. The plasma frequency is Drude's, unscreened. All electrons are taken to have one mean free path λ, which isn't calculated. Correlations that make electrons heavier are left out.", "These are the figures of the magnetic order that is given, and can change much with that order.", "The remaining notes are on the crystal's structure and ground state.", "r²SCAN can give a metal moments that are too large, or that the real one lacks, and can choose the wrong order.", "r²SCAN's large moments on V made several metals' volumes over 5% too large in our tests."], "structure": {"cell": {"a": 3.009, "c": 8.941}, "sites": [["V", "1a", 0, 0, 0], ["V", "1a", 0, 0, 0.3219], ["V", "1b", 0.5, 0.5, 0.4929], ["Mn", "1a", 0, 0, 0.6462], ["Mn", "1b", 0.5, 0.5, 0.1555], ["Al", "1b", 0.5, 0.5, 0.8186]], "relaxed_in": "r²SCAN", "starting_structure": "a calculated one from the Open Quantum Materials Database"}, "values": {"plasma_frequency_eV": 3.31, "rms_fermi_velocity_1e5_m_per_s": 2.97, "resistivity_times_mean_free_path_1e-16_ohm_m2": 14.7, "lowest_plasma_frequency_eV": 1.79, "highest_plasma_frequency_eV": 3.85, "resistivity_times_mean_free_path_along_best_axis_1e-16_ohm_m2": 10.7, "resistivity_times_mean_free_path_along_worst_axis_1e-16_ohm_m2": 55.4, "spin_polarisation_of_current_percent": -20}, "ground_state": {"method": "r²SCAN", "program": "dft", "energy_above_hull_meV_per_atom": 82, "magnetic_order": "ferrimagnetic"}, "notes_on_the_results": {"notes": ["The plasma frequency is 3.85 eV in the ab plane and 1.79 along c, with a root mean square of 3.31.", "The resistivity times λ is 10.7 × 10⁻¹⁶ Ω m² in the ab plane and 55.4 along c, with a harmonic mean of 14.7.", "The mean plasma frequency is 2.09 eV for the majority spin and 2.57 eV for the minority spin, which add in squares. In these sums the two spins have 0.34 and 0.30 states per eV and atom, with root-mean-square velocities of 2.57 and 3.38 × 10⁵ m/s. With one relaxation time, the current's spin polarisation is 20%, in favour of the minority spin."]}, "run_times": {"this_property": ["r²SCAN single point with band energies (6 atoms, 1,024 k-points, bands at 105 k-points, spin-polarised): 37 s on 4 vCPUs (AMD EPYC).", "r²SCAN single point with band energies, 2 runs (6 atoms, 1,024 k-points, spin-polarised): 17 s (bands at 234 k-points) and 17 s (bands at 320 k-points) on 16 vCPUs (AMD EPYC).", "BoltzTraP2, band interpolation and Boltzmann transport, 2 runs (6 atoms, 14 bands): 5 s (105 irreducible k-points) and 6 s (234 irreducible k-points) on 4 vCPUs (AMD EPYC).", "Together these used 12 vCPU-minutes."]}}